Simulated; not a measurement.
{"formula": "MnNiPdGa", "space_group": "F-43m", "property": "relaxed structure and formation energy", "method": {"name": "r²SCAN", "program": "dft", "known_error": "On magnetic metals in our tests, it missed measured formation enthalpies by 0.08 eV per atom and volumes by 2% on average. Its competing phases and elements may have used any of our builds. Put on one zero, their energies agreed within 0.13 meV per atom in nine of ten, but about one magnetic run in fifty ended in another state."}, "notes": ["A learned potential took the relaxation's first steps, and DFT finished it. No distortion of lower symmetry was looked for, except any that an order of spins or orbitals brings, so the crystal may be unstable against one.", "The hull is built from a list of measured and predicted phases of these elements, in the same method. Most of those were relaxed by a learned potential and then loosely by DFT, which in a few left the potential's cell as it was.", "In our tests the cohesive energies of 22 transition metals missed by 0.4 eV per atom on average, and a compound carries its elements' errors in proportion.", "The states at the Fermi level are averaged over about 0.1 eV.", "Our list of phases has no other structure of this formula, so none was compared.", "r²SCAN can give a metal moments that are too large, or that the real one lacks, and can choose the wrong order."], "values": {"formation_energy_eV_per_atom": -0.43, "energy_above_hull_meV_per_atom": 65, "cohesive_energy_eV_per_atom": 4.14, "band_gap_eV": 0.0, "states_at_fermi_level_per_eV_per_atom": 0.57, "unenhanced_sommerfeld_coefficient_mJ_per_K2_per_mol_of_atoms": 1.35, "density_g_per_cm3": 8.98, "volume_Å3_per_atom": 13.4, "magnetic_order": "ferromagnetic", "kind_of_order_is_decided_in_this_method": true, "net_moment_μB_per_formula_unit": 4.55, "dimensions_of_bonding": 3, "is_polar": false, "nearest_neighbours_Å": {"Mn–Ni": 2.59, "Mn–Pd": 2.59, "Ni–Ga": 2.59}, "neighbours": {"Mn": "4 Ni at 2.59 Å, 4 Pd at 2.59 Å and 6 Ga at 2.99 Å", "Ni": "4 Ga at 2.59 Å, 4 Mn at 2.59 Å and 6 Pd at 2.99 Å", "Pd": "4 Mn at 2.59 Å, 4 Ga at 2.59 Å and 6 Ni at 2.99 Å", "Ga": "4 Ni at 2.59 Å, 4 Pd at 2.59 Å and 6 Mn at 2.99 Å"}, "lowest_mixture_of_other_formulas": [{"formula": "Ni2MnGa", "space_group": "I4/mmm", "share_of_atoms": 0.5, "formation_energy_eV_per_atom": -0.391, "structure_is_from": "the Materials Project"}, {"formula": "PdGa", "space_group": "P2_13", "share_of_atoms": 0.25, "formation_energy_eV_per_atom": -0.656, "structure_is_from": "the Materials Project"}, {"formula": "MnPd", "space_group": "P4/mmm", "share_of_atoms": 0.25, "formation_energy_eV_per_atom": -0.544, "structure_is_from": "the Materials Project"}], "energy_above_that_mixture_meV_per_atom": 65}, "structure": {"cell": {"a": 5.985}, "sites": [["Mn", "4a", 0, 0, 0], ["Ni", "4c", 0.25, 0.25, 0.25], ["Pd", "4d", 0.75, 0.75, 0.75], ["Ga", "4b", 0.5, 0.5, 0.5]], "relaxed_in": "r²SCAN", "before_relaxation": {"source": "a calculated one from the Open Quantum Materials Database", "space_group": "F-43m", "cell": {"a": 6.028}, "sites": [["Mn", "4a", 0, 0, 0], ["Ni", "4c", 0.25, 0.25, 0.25], ["Pd", "4d", 0.75, 0.75, 0.75], ["Ga", "4b", 0.5, 0.5, 0.5]]}}, "notes_on_the_results": {"notes": ["The formation energy is relative to antiferromagnetic δ-Mn (lower in r²SCAN than its usual form), ferromagnetic fcc Ni, fcc Pd (ferromagnetic in r²SCAN, unlike the real metal; the moments lower that metal by about 10 meV per Pd atom) and α-Ga."]}, "run_times": {"relaxation_and_ground_state": ["The learned potential PET-OMat, first guess at the structure, which DFT may not use (4 atoms): 5 s on 4 vCPUs (AMD EPYC).", "r²SCAN single point, 9 runs (spin-polarised): from 9 s (4 atoms, 6×6×6 k-mesh) to 52 s (16 atoms, 216 k-points, light settings) on 4 vCPUs (Intel Xeon), summing to 3.2 min.", "r²SCAN single point (16 atoms, 256 k-points, spin-polarised, light settings): 12 s on 16 vCPUs (Intel Xeon).", "r²SCAN relaxation (4 atoms, 9×9×9 k-mesh, spin-polarised, 4 steps): 22 s on 4 vCPUs (Intel Xeon).", "r²SCAN relaxation, 2 runs (spin-polarised, 4 steps): 14 s (8 atoms, 392 k-points) and 20 s (4 atoms, 16×16×16 k-mesh) on 16 vCPUs (Intel Xeon).", "r²SCAN single point with band energies (4 atoms, 16×16×16 k-mesh, bands at 145 k-points, spin-polarised): 49 s on 4 vCPUs (Intel Xeon).", "Together these used 30 vCPU-minutes."]}}